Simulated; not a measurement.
{"formula": "La2PdZn3", "space_group": "Fmmm", "property": "optical response and colour of a metal", "method": {"name": "r²SCAN", "program": "dft", "known_error": "In our tests on 21 metals, its reflectance near 633 nm missed the measured one by 4 percentage points in the median, but by 19 to 28 in copper, TiN and AuAl₂, and in an earlier test by 38 in VN."}, "notes": ["The spectrum is that of independent particles, without local fields or spin–orbit coupling. The free electrons' damping isn't calculated, but taken as 0.1 eV. The transitions between bands are smeared by 0.1 eV, and their lifetimes, which would smooth peaks and dips, are left out.", "A reflectance is a flat surface's at normal incidence, and the colour is that of its mirror reflection in daylight. They and ε are means over polarisations. The film is free-standing and has that mean ε, and the sunlight is AM1.5G. The sphere is far smaller than the wavelength, and a value for a range is a mean over photon energy.", "r²SCAN misplaces the f levels of La, so the transitions from or to them are unreliable.", "The lowest plasmon is taken as the first energy at which ε₁ rises through zero with an ε₂ under 2, or under 5 if that zero is sharp. The strongest peak of energy loss can lie far higher. Over 8 eV ε₁ often grazes zero, so the plasmon can be many eV wide, and another zero could have counted. Its energy hasn't been tested against measurement."], "values": {"unscreened_plasma_energy_of_free_electrons_eV": 3.76, "least_unscreened_plasma_energy_over_polarisations_eV": 3.29, "polarisation_of_plasmon_and_onset": "along b", "lowest_plasmon_eV": 11.95, "interband_onset_eV": null, "reflectance_percent": {"450 nm": 46, "550 nm": 63, "633 nm": 69, "650 nm": 71}, "permittivity_at_633_nm": {"ε1": -10, "ε2": 10}, "interband_ε2": {"0.5 eV": 98, "0.75 eV": 58, "1 eV": 41, "1.25 eV": 32, "1.5 eV": 21, "2 eV": 9.9, "3 eV": 7.9, "5 eV": 5.9}, "plasmonic_quality_−ε1/ε2_at_633_nm": 1.0, "colour_CIELAB": {"L*": 83, "a*": -1, "b*": 14, "C*": 15}, "sunlight_absorbed_by_an_opaque_piece_percent": 32, "daylight_through_a_10_nm_film_percent": 39, "width_of_hyperbolic_range_eV": 0.0, "absorption_of_a_small_sphere_in_water_um2_per_um3": {"400 to 700 nm": 29, "700 to 1350 nm": 3.8}, "mean_interband_ε2_from_800_to_2500_nm": 46}, "structure": {"cell": {"a": 7.663, "b": 9.074, "c": 15.627}, "sites": [["La", "8f", 0.25, 0.25, 0.25], ["La", "8g", 0.2399, 0, 0], ["Pd", "8i", 0, 0, 0.1666], ["Zn", "8i", 0, 0, 0.3349], ["Zn", "16m", 0, 0.2472, 0.4171]], "relaxed_in": "r²SCAN", "starting_structure": "a calculated one from the Alexandria database"}, "ground_state": {"method": "r²SCAN", "program": "dft", "energy_above_hull_meV_per_atom": 32, "magnetic_order": "none"}, "notes_on_the_results": {"notes": ["The free electrons' plasma energy is 3.76 eV (3.3 along a, 4.0 along b and 4.0 along c). The plasmon is given for light polarised along b, where the crystal conducts best. That polarisation's ε₁ first rises through zero at 3.99 eV, but with an ε₂ of 5.0 that is too damped to count as a plasmon. The lowest zero that is sharp, or has little loss, is the plasmon at 11.95 eV.", "Up to 8 eV, the mean ε₂ of the transitions between bands has a local peak of 7.4 at 4.7 eV. For light polarised along b, the ε₂ of the transitions between bands is already over 1 at 0.3 eV, the lowest energy that is looked at, so no onset is given. A clear window, in which it stays under 1 just above the plasmon, is looked for only where the plasmon lies under 5 eV.", "At 633 nm, depending on the polarisation, it reflects 70% along a, 67% along b and 69% along c, a contrast of 4 points by the unrounded values.", "The absorption of a small sphere of it in water has no strong, clear peak between 0.5 and 5 eV, but rises to 80 μm² per μm³ by 5 eV. The sphere's plasmon needs ε₁ near −3.5 and a small ε₂.", "From 3.99 eV to 4.74 eV, ε₁ is negative for one polarisation and positive for another. But to count as hyperbolic it has to be larger in size than ε₂ in both, and no such range is 0.05 eV wide. Within that stretch it comes nearest at 4.35 eV, where ε is −2.2 + 5.1i along a, 2.3 + 5.6i along b and 1.7 + 5.7i along c.", "The remaining notes are on the crystal's structure and ground state.", "Another structure of this formula, one from Alexandria in space group Pmm2, lies 11 meV per atom below the crystal."]}, "run_times": {"this_property": ["r²SCAN single point with independent-particle optics (12 atoms, 256 k-points, 213 bands, k·p interpolation between the k-points): 3.9 min on 4 vCPUs (Intel Xeon)."]}}